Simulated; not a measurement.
{"fragment": "RuF", "formula": "RuF", "covered_by": "Si*, 16 in the cell, or 15.7 a nm²", "face": "Ru(0001)", "about": "Part of a network of reactions for the thermal atomic layer deposition of Ru on itself. The slab was cut from the crystal at rev-vdW-DF2's lattice (a = 2.711, c = 4.276 Å), and is 6.4 Å thick, with its lowest 50% of atoms held. In rev-vdW-DF2's tests of this slab with Cl, CO and an adatom, a finer k-mesh than the energies' moved an energy of adsorption by up to 0.01 eV (0.5%), a wider cell (where the site was the same) by 0.01 eV (0.6%), and more held layers by 0.07 eV (3.3%), where the percentages are of those energies' mean size.", "method": "Plane-wave PAW DFT in our DFT code. rev-vdW-DF2 made the structures and vibrations, from starts that learned potentials proposed, and r²SCAN+rVV10, optB88-vdW and RPBE are single points on those structures. optB88-vdW is close kin to rev-vdW-DF2, so their agreement shows little. RPBE has no dispersion, so it binds large fragments too weakly, to the slab and to each other. A star marks what is adsorbed. Energies are electronic, with no zero-point energy unless they say so. PET-MAD ran with D3 dispersion. The slab is Ru64, with its lowest 32 atoms held, in a cell of 1.02 nm² by 25 Å, with a dipole correction. Its k-mesh is 2×2 shifted for structures and 3×3 shifted for energies, which are extrapolated from a Gaussian smearing of 0.2 eV. Each energy had a search for lower electronic states. rev-vdW-DF2's also tested for a magnet, and the other methods have spin only where it found one. In a bond or a structure the slab's atoms are marked (s) and the layer's (l), and z is from the slab's highest atom under the layer alone. Atoms count as bonded within 1.22 times the sum of their covalent radii plus 0.1 Å, and hollows of different stacking aren't told apart. Wavenumbers are with the slab held still, so by the reduced mass the stretch of a bond to one of its atoms is too low, by up to about half where that atom is much the lighter. The layer is held still too, so the stretch of a heavy atom's bond to one of its light atoms can be several times too low. The layer serves as the surface. Its atoms stay near their places in the lowest arrangement found in which all touch the slab, and none of the slab's moves by over about 1.8 Å. Each energy is taken against that layer alone. Whatever the equation names is added to the whole layer. Whether such a layer would form, or last at a process's temperature, isn't tested here.", "the_layer_alone_in_rev-vdW-DF2": {"copies_by_their_bonds": {"Si to 3 Ru": 16}, "contacts_of_bonding_length_between_copies": {"Si–Si": 48}}, "known_errors": ["Against 9 binding energies of H, O and small molecules on Ru, Rh and Ir, derived from measurements, the mean absolute error was 0.33 eV (29% of the mean size) in rev-vdW-DF2, 0.49 (43%) in r²SCAN+rVV10, 0.33 (29%) in optB88-vdW and 0.29 (25%) in RPBE. In rev-vdW-DF2, all of them were too strong. RPBE's error is mostly that of NH₃ and two alkanes, which it binds too weakly or not at all. In rev-vdW-DF2, 7 differences between them of over 0.2 eV (0.61 on average) were 25% off, and 100% had the right sign. So rev-vdW-DF2 missed our pass mark (0.2 eV and 25%, with differences under 50% off and 85% right in sign). Trends between faces are barely tested. No measured case had a halogen, a precursor or a large ligand, or was on Mo or a compound.", "In all 26 whole reactions that were checked against tabulated enthalpies (of metal halides, carbonyls and RuO₄), all four methods put the way from the gaseous precursor to the film too far uphill, by a mean 1.6 to 1.9 eV a molecule (47% to 57% of the mean size). Their spread doesn't show this error, and how it's shared among the steps is unknown.", "That check is of clean faces. Among spectators only two values were checked, water's binding among O on Ru and CO's barrier to burning among O on Rh (with 0.44 of a layer, against the measured 0.5), and the mean absolute error was 0.18 eV (20% of the mean size) in rev-vdW-DF2, 0.33 (37%) in r²SCAN+rVV10, 0.18 (21%) in optB88-vdW and 0.27 (30%) in RPBE. These are too few for a pass.", "A lower arrangement may exist. A fragment that is no step's reactant has seldom had such a start.", "Of 161 random states and tops on covered faces, a search twice as long from another seed found one lower by over 0.1 eV for 29 (18%), by 1.12 eV at most, and only a higher one for 25. It found one for 1 of the 2 that had none.", "In 14 random cases with no spin in the narrower cells, VASP's r²SCAN+rVV10 gave the saddles' heights over their two ends within 0.008 eV of this program's on average (1.0% of their mean size), and 0.04 eV at worst."], "search": "The learned potential PET-MAD relaxed 40 starts, and then 16 changes to the lowest. Another learned potential relaxed the lowest again, with more starts. DFT relaxed 2 of the proposed structures.", "reaction": "Ru(solid) + HF(g) → RuF* + 0.5 H2(g)", "its_energy_eV": {"covered": {"rev-vdW-DF2": -0.61, "r²SCAN+rVV10": -1.12, "optB88-vdW": -0.7, "RPBE": -0.67, "range": "0.51 eV, 66% of their mean size (0.51 eV without RPBE)", "signs": "agree"}, "clean": {"rev-vdW-DF2": 0.25, "r²SCAN+rVV10": 0.18, "optB88-vdW": 0.12, "RPBE": 0.26}}, "rise_from_the_clean_face_eV": {"rev-vdW-DF2": -0.86, "r²SCAN+rVV10": -1.29, "optB88-vdW": -0.82, "RPBE": -0.94, "range": "0.47 eV, 48% of their mean size (0.47 eV without RPBE)", "signs": "agree"}, "in_rev-vdW-DF2": {"bonded": "Ru to 3 Si", "bonded_on_the_clean_face": "Ru to 3 Ru", "bonds_to_the_slab_Å": {"Ru1–Si(l)": [2.27, 2.27, 2.27]}, "own_bonds_Å": {"Ru1–F2": 1.88}, "bader_charge_e": -1.09, "bader_charges_e": {"Ru1": -0.51, "F2": -0.58}, "work_function_eV": {"the_layer_alone": 5.33, "with_it": 5.78}, "wavenumbers_cm-1": "76 77 201 202 203 603", "structure_Å": "Ru1 0.00 0.00 3.29; F2 0.00 0.00 5.17; Si(l) 0.00 -1.81 1.92; Si(l) -1.56 0.90 1.91; Si(l) 1.57 0.91 1.92"}, "doubts": ["Some of these results are doubtful; see the notes after them."], "notes_on_the_results": {"doubts": ["The layer itself may not last. In rev-vdW-DF2 a structure of it in which a copy rose out of contact with the slab lay 0.62 eV lower, and was set aside."]}, "run_times": ["a search for a fragment's layers with the learned potential PET-MAD (86 atoms): 1,168 s on 16 vCPUs (AMD EPYC).", "anneals by molecular dynamics, and relaxations with a learned potential, and not DFT (80 atoms): 99 s on one shared H100.", "relaxations with a learned potential, and not DFT, 2 runs (80 to 82 atoms): 1 to 8 s each on one shared H100.", "rev-vdW-DF2 relaxation of a slab in our DFT code, 7 runs (80 to 82 atoms): 40 to 446 s each on 16 vCPUs (AMD EPYC, Intel Xeon).", "rev-vdW-DF2 single point on a slab in our DFT code, with a search for lower electronic states, 4 runs (80 to 82 atoms): 21 to 939 s each on 16 vCPUs (AMD EPYC, Intel Xeon).", "a search for a fragment's poses with the learned potential PET-MAD (82 atoms): 133 s on 16 vCPUs (AMD EPYC).", "r²SCAN+rVV10 single point on a slab in our DFT code, with a search for lower electronic states, 2 runs (80 to 82 atoms): 127 to 182 s each on 16 vCPUs (AMD EPYC).", "optB88-vdW single point on a slab in our DFT code, with a search for lower electronic states, 2 runs (80 to 82 atoms): 93 to 128 s each on 16 vCPUs (AMD EPYC, Intel Xeon).", "RPBE single point on a slab in our DFT code, with a search for lower electronic states, 2 runs (80 to 82 atoms): 41 to 73 s each on 16 vCPUs (AMD EPYC, Intel Xeon).", "rev-vdW-DF2 force constants of an adsorbate by finite differences in our DFT code (82 atoms): 601 s on 16 vCPUs (Intel Xeon)."]}